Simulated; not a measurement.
{"material": "monolayer InSe on Sc(0001)", "family": "contacts to monolayer semiconductors", "design": {"channel": "InSe", "contact": "Sc", "face": null}, "system": "monolayer InSe on Sc(0001)", "channel": "InSe", "contact": "Sc", "contact_structure": "hcp", "contact_face": "(0001)", "method": "One unstrained sheet on a slab of the contact, relaxed in r²SCAN+rVV10 by our DFT code, with 0.1 eV of Gaussian smearing, from a structure that the learned potential PET-MAD had chosen and relaxed. The free sheet's HSE06 band edges, with spin–orbit shifts from r²SCAN in VASP, are placed by the electrostatic potential at the sheet's innermost atoms. The values are the cells' weighted mean.", "check_against_measurements": {"summary": "Against published spectra of 18 monolayers on clean conductors (such as those of Bruix et al.), hole barriers were 0.20 eV off (root mean square, and 0.64 at worst), and the change from one channel to another 0.13 eV off, while three monolayer transistors' electron barriers (Xing et al. and Liu et al.) were 0.16 to 0.63 eV under the calculated ones. The change from one contact to another is much less sure: in those spectra it was 0.23 eV off, no better than predicting no change (0.20), and in devices, mostly of thicker flakes that were calculated as one sheet, it was 0.34 eV off against 0.42, a gain that rests on one laboratory's series, with only 5 of 14 large calculated changes measured at half their size or more. One more measured contact gave no result, as its relaxation didn't settle. A later comparison, with one spectrum each of MoSSe, WSSe, PtTe₂, phosphorene, arsenene and PbI₂ (such as that of Sakano et al.), was worse: their hole barriers were 0.38 eV off (0.73 for phosphorene), and a change of channel 0.41 eV, against 0.73 for predicting none. Beyond those, only the dichalcogenides of Mo and W, PtSe₂, InSe and GaSe were compared. The other properties, the metallic compounds and most of the other contacts weren't.", "properties": {"electron barrier": {"bar": "missed, with an error of 0.23 eV in a change of contact in spectra, against 0.20 for predicting no change, though it met the bar in devices and, over all the spectra, for a change of channel", "least_change_taken_as_resolved": "0.45 eV"}, "hole barrier": {"bar": "missed, with an error of 0.23 eV in a change of contact in spectra, against 0.20 for predicting no change, though it met the bar in devices and, over all the spectra, for a change of channel", "least_change_taken_as_resolved": "0.45 eV"}}, "failed": {"a barrier's change between two contacts, against spectra": "an error in a change of 0.23 eV, against a bar of 0.40 and 0.20 for predicting no change, though it beat that against devices"}}, "limits": "This is an ideal, clean and static contact to an undoped sheet, unlike a metal that is evaporated straight onto one. The free sheet's edges are moved rigidly, which leaves out the contact's screening of the gap and the mixing of their states. Barriers read from transistors can be far lower. Only pure Fe, Co and Ni have spin, and no charge density wave is looked for, though a contact's free top layer can relax into one. The sheet can shift one thin slab's work function by up to about 0.3 eV.", "caution": "Some of these results are doubtful; see the notes after them.", "definitions": "The electron barrier is the sheet's conduction edge less the Fermi level, and the hole barrier the Fermi level less its valence edge. The spacing is between the two facing planes of atoms. The work of separation parts the two without letting either relax.", "free_sheet": {"structure": "GaSe type", "lattice_A": [4.007, 4.007], "ionisation_energy_eV": 6.473, "electron_affinity_eV": 4.061}, "values": {"electron_barrier_eV": 0.941, "hole_barrier_eV": 1.471, "work_function_of_slab_underside_eV": 3.606, "vacuum_level_change_on_adding_sheet_eV": 1.465, "rigid_work_of_separation_J_per_m2": 6.73, "spacing_between_outer_planes_A": 1.463}, "cells": [{"contact_thickness": "4 planes", "contact_strains": [0.0044, 0.0044], "area_A2": 125.15, "weight": 0.5, "values": {"electron_barrier_eV": 0.938, "hole_barrier_eV": 1.474, "work_function_of_slab_underside_eV": 3.591, "vacuum_level_change_on_adding_sheet_eV": 1.478, "rigid_work_of_separation_J_per_m2": 6.729, "spacing_between_outer_planes_A": 1.462}, "largest_force_eV_per_A": 0.008, "structure_from_learned_potential": {"cell_A": [[12.021, 0.0, 0.0], [-6.011, 10.411, 0.0], [0.0, 0.0, 30.129]], "symbols": ["In", "In", "Se", "Se", "In", "In", "Se", "Se", "In", "In", "Se", "Se", "In", "In", "Se", "Se", "In", "In", "Se", "Se", "In", "In", "Se", "Se", "In", "In", "Se", "Se", "In", "In", "Se", "Se", "In", "In", "Se", "Se", "Sc", "Sc", "Sc", "Sc", "Sc", "Sc", "Sc", "Sc", "Sc", "Sc", "Sc", "Sc", "Sc", "Sc", "Sc", "Sc", "Sc", "Sc", "Sc", "Sc", "Sc", "Sc", "Sc", "Sc", "Sc", "Sc", "Sc", "Sc", "Sc", "Sc", "Sc", "Sc", "Sc", "Sc", "Sc", "Sc", "Sc", "Sc", "Sc", "Sc", "Sc", "Sc", "Sc", "Sc", "Sc", "Sc", "Sc", "Sc", "Sc", "Sc", "Sc", "Sc"], "positions_A": [[5.515, 6.173, 21.484], [3.353, 7.159, 18.784], [5.352, 8.278, 23.129], [4.568, 8.984, 16.712], [3.583, 9.602, 21.615], [5.256, 10.277, 19.382], [3.54, 11.896, 22.981], [2.241, 12.192, 16.347], [1.548, 13.077, 21.656], [2.292, 14.262, 19.162], [1.423, 15.425, 22.933], [0.057, 16.188, 16.337], [9.369, 5.773, 21.258], [6.896, 6.336, 18.949], [9.426, 8.427, 21.765], [8.507, 9.443, 15.97], [7.12, 9.706, 21.825], [7.995, 9.026, 18.922], [7.616, 11.98, 23.014], [6.05, 12.412, 16.423], [5.57, 13.079, 21.718], [4.836, 13.045, 18.862], [5.431, 15.503, 22.791], [3.495, 16.047, 16.572], [13.382, 6.147, 21.3], [12.161, 5.19, 18.857], [13.389, 8.505, 22.489], [12.778, 8.567, 16.405], [11.662, 9.919, 21.032], [10.83, 7.951, 18.724], [11.511, 11.891, 22.814], [10.624, 12.48, 16.638], [9.516, 12.903, 21.373], [9.825, 11.29, 18.997], [9.417, 15.317, 22.446], [8.247, 15.423, 16.655], [0.094, -0.171, 14.932], [3.231, 1.102, 14.626], [1.144, 3.479, 14.647], [-1.336, 5.543, 14.368], [-3.941, 7.212, 14.883], [6.281, 1.442, 14.625], [4.274, 4.173, 15.011], [1.731, 6.634, 14.723], [-1.053, 8.837, 14.611], [10.099, 2.326, 14.609], [7.739, 4.158, 15.148], [4.874, 7.307, 14.573], [2.714, 9.793, 15.053], [-0.462, 1.869, 12.092], [2.774, 2.669, 12.092], [0.462, 5.072, 12.092], [-1.849, 7.474, 12.092], [-4.161, 9.877, 12.092], [6.011, 3.47, 12.092], [3.699, 5.873, 12.092], [1.387, 8.275, 12.092], [5.086, 0.267, 12.092], [9.247, 4.271, 12.092], [6.935, 6.674, 12.092], [4.624, 9.076, 12.092], [8.322, 1.068, 12.092], [0.0, 0.0, 9.508], [3.236, 0.801, 9.508], [0.925, 3.203, 9.508], [-1.387, 5.606, 9.508], [-3.699, 8.008, 9.508], [6.473, 1.602, 9.508], [4.161, 4.004, 9.508], [1.849, 6.407, 9.508], [-0.462, 8.809, 9.508], [9.71, 2.402, 9.508], [7.398, 4.805, 9.508], [5.086, 7.208, 9.508], [2.774, 9.61, 9.508], [-0.462, 1.869, 7.0], [2.774, 2.669, 7.0], [0.462, 5.072, 7.0], [-1.849, 7.474, 7.0], [-4.161, 9.877, 7.0], [6.011, 3.47, 7.0], [3.699, 5.873, 7.0], [1.387, 8.275, 7.0], [5.086, 0.267, 7.0], [9.247, 4.271, 7.0], [6.935, 6.674, 7.0], [4.624, 9.076, 7.0], [8.322, 1.068, 7.0]]}, "structure_after_dft": {"cell_A": [[12.021, 0.0, 0.0], [-6.011, 10.411, 0.0], [0.0, 0.0, 30.129]], "symbols": ["In", "In", "Se", "Se", "In", "In", "Se", "Se", "In", "In", "Se", "Se", "In", "In", "Se", "Se", "In", "In", "Se", "Se", "In", "In", "Se", "Se", "In", "In", "Se", "Se", "In", "In", "Se", "Se", "In", "In", "Se", "Se", "Sc", "Sc", "Sc", "Sc", "Sc", "Sc", "Sc", "Sc", "Sc", "Sc", "Sc", "Sc", "Sc", "Sc", "Sc", "Sc", "Sc", "Sc", "Sc", "Sc", "Sc", "Sc", "Sc", "Sc", "Sc", "Sc", "Sc", "Sc", "Sc", "Sc", "Sc", "Sc", "Sc", "Sc", "Sc", "Sc", "Sc", "Sc", "Sc", "Sc", "Sc", "Sc", "Sc", "Sc", "Sc", "Sc", "Sc", "Sc", "Sc", "Sc", "Sc", "Sc"], "positions_A": [[6.511, 6.03, 22.041], [5.262, 8.073, 19.013], [6.231, 8.238, 23.478], [4.562, 8.866, 16.441], [4.531, 9.541, 21.875], [6.396, 10.705, 19.897], [4.261, 11.692, 23.435], [2.198, 11.616, 16.514], [2.237, 12.981, 22.252], [2.736, 13.808, 19.623], [2.252, 15.247, 23.676], [-0.006, 16.127, 16.385], [9.892, 5.436, 21.646], [7.677, 6.104, 19.412], [10.295, 8.173, 21.858], [8.48, 9.159, 15.722], [8.039, 9.592, 22.041], [8.346, 8.983, 18.562], [8.538, 11.854, 23.397], [5.85, 12.265, 16.228], [6.355, 12.669, 22.179], [5.371, 13.17, 18.781], [6.397, 15.241, 22.065], [3.438, 15.16, 16.234], [15.166, 6.412, 20.11], [12.868, 5.136, 19.146], [14.312, 8.204, 21.976], [12.724, 7.989, 16.104], [12.495, 9.782, 20.852], [10.783, 7.337, 19.079], [12.223, 11.513, 22.938], [10.878, 12.473, 16.652], [10.286, 12.719, 21.525], [10.426, 11.029, 19.148], [10.152, 15.294, 22.13], [8.194, 15.068, 16.378], [0.126, -0.238, 14.739], [3.322, 1.088, 14.648], [1.057, 3.297, 14.456], [-0.839, 5.844, 14.69], [-3.894, 6.636, 14.866], [6.45, 1.474, 14.483], [4.342, 4.13, 14.875], [2.036, 6.375, 14.468], [-1.049, 8.898, 14.481], [9.696, 2.521, 14.745], [7.224, 3.566, 17.08], [5.015, 7.215, 14.453], [2.628, 9.607, 14.85], [-0.462, 1.869, 11.992], [2.774, 2.669, 11.992], [0.462, 5.072, 11.992], [-1.849, 7.474, 11.992], [-4.161, 9.877, 11.992], [6.011, 3.47, 11.992], [3.699, 5.873, 11.992], [1.387, 8.275, 11.992], [5.086, 0.267, 11.992], [9.247, 4.271, 11.992], [6.935, 6.674, 11.992], [4.624, 9.076, 11.992], [8.322, 1.068, 11.992], [0.0, 0.0, 9.397], [3.236, 0.801, 9.397], [0.925, 3.203, 9.397], [-1.387, 5.606, 9.397], [-3.699, 8.008, 9.397], [6.473, 1.602, 9.397], [4.161, 4.004, 9.397], [1.849, 6.407, 9.397], [-0.462, 8.809, 9.397], [9.71, 2.402, 9.397], [7.398, 4.805, 9.397], [5.086, 7.208, 9.397], [2.774, 9.61, 9.397], [-0.462, 1.869, 6.892], [2.774, 2.669, 6.892], [0.462, 5.072, 6.892], [-1.849, 7.474, 6.892], [-4.161, 9.877, 6.892], [6.011, 3.47, 6.892], [3.699, 5.873, 6.892], [1.387, 8.275, 6.892], [5.086, 0.267, 6.892], [9.247, 4.271, 6.892], [6.935, 6.674, 6.892], [4.624, 9.076, 6.892], [8.322, 1.068, 6.892]]}}, {"contact_thickness": "5 planes", "contact_strains": [0.0044, 0.0044], "area_A2": 125.15, "weight": 0.5, "values": {"electron_barrier_eV": 0.943, "hole_barrier_eV": 1.469, "work_function_of_slab_underside_eV": 3.622, "vacuum_level_change_on_adding_sheet_eV": 1.451, "rigid_work_of_separation_J_per_m2": 6.73, "spacing_between_outer_planes_A": 1.465}, "largest_force_eV_per_A": 0.032, "structure_from_learned_potential": {"cell_A": [[12.021, 0.0, 0.0], [-6.011, 10.411, 0.0], [0.0, 0.0, 32.792]], "symbols": ["In", "In", "Se", "Se", "In", "In", "Se", "Se", "In", "In", "Se", "Se", "In", "In", "Se", "Se", "In", "In", "Se", "Se", "In", "In", "Se", "Se", "In", "In", "Se", "Se", "In", "In", "Se", "Se", "In", "In", "Se", "Se", "Sc", "Sc", "Sc", "Sc", "Sc", "Sc", "Sc", "Sc", "Sc", "Sc", "Sc", "Sc", "Sc", "Sc", "Sc", "Sc", "Sc", "Sc", "Sc", "Sc", "Sc", "Sc", "Sc", "Sc", "Sc", "Sc", "Sc", "Sc", "Sc", "Sc", "Sc", "Sc", "Sc", "Sc", "Sc", "Sc", "Sc", "Sc", "Sc", "Sc", "Sc", "Sc", "Sc", "Sc", "Sc", "Sc", "Sc", "Sc", "Sc", "Sc", "Sc", "Sc", "Sc", "Sc", "Sc", "Sc", "Sc", "Sc", "Sc", "Sc", "Sc", "Sc", "Sc", "Sc", "Sc"], "positions_A": [[5.617, 6.132, 24.16], [3.446, 7.11, 21.465], [5.44, 8.24, 25.792], [4.578, 8.996, 19.372], [3.667, 9.585, 24.319], [5.313, 10.277, 22.056], [3.629, 11.871, 25.679], [2.247, 12.2, 19.0], [1.648, 13.042, 24.333], [2.386, 14.189, 21.816], [1.533, 15.392, 25.599], [0.063, 16.186, 19.023], [9.484, 5.748, 23.926], [7.028, 6.275, 21.625], [9.526, 8.399, 24.482], [8.493, 9.454, 18.637], [7.207, 9.668, 24.48], [8.041, 8.994, 21.57], [7.688, 11.933, 25.703], [6.071, 12.427, 19.068], [5.655, 13.041, 24.393], [4.95, 13.062, 21.539], [5.528, 15.457, 25.489], [3.503, 16.049, 19.234], [13.506, 6.073, 24.008], [12.182, 5.251, 21.569], [13.493, 8.441, 25.179], [12.77, 8.593, 19.079], [11.776, 9.856, 23.717], [10.854, 7.992, 21.455], [11.64, 11.807, 25.506], [10.648, 12.471, 19.303], [9.63, 12.827, 24.098], [9.895, 11.243, 21.676], [9.551, 15.254, 25.146], [8.294, 15.451, 19.306], [0.097, -0.163, 17.591], [3.233, 1.12, 17.296], [1.165, 3.512, 17.307], [-1.327, 5.579, 17.036], [-3.962, 7.22, 17.558], [6.287, 1.452, 17.276], [4.295, 4.156, 17.672], [1.709, 6.661, 17.395], [-1.069, 8.867, 17.296], [10.113, 2.347, 17.27], [7.738, 4.168, 17.813], [4.852, 7.304, 17.272], [2.718, 9.8, 17.722], [-0.462, 1.869, 14.755], [2.774, 2.669, 14.755], [0.462, 5.072, 14.755], [-1.849, 7.474, 14.755], [-4.161, 9.877, 14.755], [6.011, 3.47, 14.755], [3.699, 5.873, 14.755], [1.387, 8.275, 14.755], [5.086, 0.267, 14.755], [9.247, 4.271, 14.755], [6.935, 6.674, 14.755], [4.624, 9.076, 14.755], [8.322, 1.068, 14.755], [0.0, 0.0, 12.137], [3.236, 0.801, 12.137], [0.925, 3.203, 12.137], [-1.387, 5.606, 12.137], [-3.699, 8.008, 12.137], [6.473, 1.602, 12.137], [4.161, 4.004, 12.137], [1.849, 6.407, 12.137], [-0.462, 8.809, 12.137], [9.71, 2.402, 12.137], [7.398, 4.805, 12.137], [5.086, 7.208, 12.137], [2.774, 9.61, 12.137], [-0.462, 1.869, 9.522], [2.774, 2.669, 9.522], [0.462, 5.072, 9.522], [-1.849, 7.474, 9.522], [-4.161, 9.877, 9.522], [6.011, 3.47, 9.522], [3.699, 5.873, 9.522], [1.387, 8.275, 9.522], [5.086, 0.267, 9.522], [9.247, 4.271, 9.522], [6.935, 6.674, 9.522], [4.624, 9.076, 9.522], [8.322, 1.068, 9.522], [0.0, 0.0, 7.0], [3.236, 0.801, 7.0], [0.925, 3.203, 7.0], [-1.387, 5.606, 7.0], [-3.699, 8.008, 7.0], [6.473, 1.602, 7.0], [4.161, 4.004, 7.0], [1.849, 6.407, 7.0], [-0.462, 8.809, 7.0], [9.71, 2.402, 7.0], [7.398, 4.805, 7.0], [5.086, 7.208, 7.0], [2.774, 9.61, 7.0]]}, "structure_after_dft": {"cell_A": [[12.021, 0.0, 0.0], [-6.011, 10.411, 0.0], [0.0, 0.0, 32.792]], "symbols": ["In", "In", "Se", "Se", "In", "In", "Se", "Se", "In", "In", "Se", "Se", "In", "In", "Se", "Se", "In", "In", "Se", "Se", "In", "In", "Se", "Se", "In", "In", "Se", "Se", "In", "In", "Se", "Se", "In", "In", "Se", "Se", "Sc", "Sc", "Sc", "Sc", "Sc", "Sc", "Sc", "Sc", "Sc", "Sc", "Sc", "Sc", "Sc", "Sc", "Sc", "Sc", "Sc", "Sc", "Sc", "Sc", "Sc", "Sc", "Sc", "Sc", "Sc", "Sc", "Sc", "Sc", "Sc", "Sc", "Sc", "Sc", "Sc", "Sc", "Sc", "Sc", "Sc", "Sc", "Sc", "Sc", "Sc", "Sc", "Sc", "Sc", "Sc", "Sc", "Sc", "Sc", "Sc", "Sc", "Sc", "Sc", "Sc", "Sc", "Sc", "Sc", "Sc", "Sc", "Sc", "Sc", "Sc", "Sc", "Sc", "Sc", "Sc"], "positions_A": [[6.511, 6.025, 24.713], [5.262, 8.074, 21.674], [6.22, 8.236, 26.144], [4.557, 8.865, 19.109], [4.525, 9.536, 24.531], [6.398, 10.699, 22.557], [4.253, 11.688, 26.089], [2.195, 11.612, 19.179], [2.229, 12.978, 24.909], [2.732, 13.81, 22.282], [2.254, 15.238, 26.344], [-0.017, 16.122, 19.045], [9.887, 5.432, 24.31], [7.657, 6.102, 22.075], [10.279, 8.169, 24.523], [8.476, 9.152, 18.381], [8.028, 9.591, 24.709], [8.346, 8.978, 21.218], [8.528, 11.856, 26.06], [5.848, 12.262, 18.901], [6.347, 12.67, 24.835], [5.368, 13.166, 21.449], [6.392, 15.242, 24.733], [3.429, 15.158, 18.9], [15.171, 6.415, 22.768], [12.876, 5.123, 21.815], [14.303, 8.203, 24.625], [12.72, 7.98, 18.781], [12.473, 9.772, 23.507], [10.77, 7.307, 21.739], [12.214, 11.51, 25.592], [10.873, 12.465, 19.313], [10.275, 12.718, 24.185], [10.408, 11.032, 21.805], [10.148, 15.294, 24.785], [8.194, 15.057, 19.042], [0.117, -0.237, 17.403], [3.319, 1.078, 17.308], [1.05, 3.29, 17.121], [-0.851, 5.834, 17.35], [-3.905, 6.631, 17.529], [6.449, 1.469, 17.147], [4.336, 4.124, 17.531], [2.025, 6.37, 17.136], [-1.042, 8.892, 17.149], [9.699, 2.514, 17.412], [7.215, 3.562, 19.739], [5.006, 7.216, 17.118], [2.625, 9.601, 17.513], [-0.462, 1.869, 14.66], [2.774, 2.669, 14.66], [0.462, 5.072, 14.66], [-1.849, 7.474, 14.66], [-4.161, 9.877, 14.66], [6.011, 3.47, 14.66], [3.699, 5.873, 14.66], [1.387, 8.275, 14.66], [5.086, 0.267, 14.66], [9.247, 4.271, 14.66], [6.935, 6.674, 14.66], [4.624, 9.076, 14.66], [8.322, 1.068, 14.66], [0.0, 0.0, 12.081], [3.236, 0.801, 12.081], [0.925, 3.203, 12.081], [-1.387, 5.606, 12.081], [-3.699, 8.008, 12.081], [6.473, 1.602, 12.081], [4.161, 4.004, 12.081], [1.849, 6.407, 12.081], [-0.462, 8.809, 12.081], [9.71, 2.402, 12.081], [7.398, 4.805, 12.081], [5.086, 7.208, 12.081], [2.774, 9.61, 12.081], [-0.462, 1.869, 9.482], [2.774, 2.669, 9.482], [0.462, 5.072, 9.482], [-1.849, 7.474, 9.482], [-4.161, 9.877, 9.482], [6.011, 3.47, 9.482], [3.699, 5.873, 9.482], [1.387, 8.275, 9.482], [5.086, 0.267, 9.482], [9.247, 4.271, 9.482], [6.935, 6.674, 9.482], [4.624, 9.076, 9.482], [8.322, 1.068, 9.482], [0.0, 0.0, 6.973], [3.236, 0.801, 6.973], [0.925, 3.203, 6.973], [-1.387, 5.606, 6.973], [-3.699, 8.008, 6.973], [6.473, 1.602, 6.973], [4.161, 4.004, 6.973], [1.849, 6.407, 6.973], [-0.462, 8.809, 6.973], [9.71, 2.402, 6.973], [7.398, 4.805, 6.973], [5.086, 7.208, 6.973], [2.774, 9.61, 6.973]]}}], "notes_on_the_results": {"notes": ["in the first cell, the contact's top atoms have rearranged, by up to 2.50 Å over the learned potential's relaxation and DFT's, while the slab's underside was held flat, so the barriers and the step in the vacuum level include any change that this makes in the contact", "in the first cell, the atoms of the sheet's lowest plane lie from 0.89 to 1.82 Å over the contact's top plane, and the barriers are means over places that differ by up to 0.46 eV", "in the second cell, the contact's top atoms have rearranged, by up to 2.50 Å over the learned potential's relaxation and DFT's, while the slab's underside was held flat, so the barriers and the step in the vacuum level include any change that this makes in the contact", "in the second cell, the atoms of the sheet's lowest plane lie from 0.88 to 1.82 Å over the contact's top plane, and the barriers are means over places that differ by up to 0.46 eV", "a bond in the sheet has changed by over 10%, so the barriers only say where the free sheet's edges would lie"]}, "run_times": ["starting structure from the learned potential PET-MAD, 2 runs (88 to 101 atoms): 95 to 120 s each on 16 vCPUs (AMD EPYC).", "r²SCAN+rVV10 relaxation in our DFT code, 3 runs (88 atoms): 605 to 4,607 s each on 16 vCPUs (AMD EPYC).", "r²SCAN+rVV10 single point in our DFT code, 2 runs (88 to 101 atoms): 268 to 271 s each on 60 vCPUs (AMD EPYC, Intel Xeon).", "r²SCAN+rVV10 single points on the whole and its two parts in our DFT code (88 atoms): 543 s on 16 vCPUs (Intel Xeon).", "r²SCAN+rVV10 relaxation in our DFT code, 3 runs (101 atoms): 190 to 3,015 s each on 60 vCPUs (AMD EPYC, Intel Xeon).", "r²SCAN+rVV10 single points on the whole and its two parts in our DFT code (101 atoms): 337 s on 60 vCPUs (Intel Xeon)."]}